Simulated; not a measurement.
{"formula": "ZrTe3", "space_group": "P2_1/m", "property": "phonon-limited electrical resistivity", "method": {"name": "An attempt at harmonic phonons and their coupling to the electrons by linear response in r²SCAN, without spin–orbit coupling", "program": "dft", "known_error": "In our tests, several metals that have been made had an imaginary phonon in PBEsol, and of the 48 that didn't, three had one in r²SCAN."}, "notes": ["The second relaxation and the linear response have no dispersion forces."], "structure": {"cell": {"a": 5.902, "b": 3.944, "c": 10.241, "beta": 97.89}, "sites": [["Zr", "2e", 0.2104, 0.25, 0.3332], ["Te", "2e", 0.0706, 0.25, 0.83], ["Te", "2e", 0.5941, 0.25, 0.8366], ["Te", "2e", 0.7365, 0.25, 0.4466]], "relaxed_in": "r²SCAN+rVV10", "starting_structure": "a measured one from the Crystallography Open Database"}, "values": {"resistivity_300K_microohm_cm": null}, "ground_state": {"method": "r²SCAN+rVV10", "program": "dft", "energy_above_hull_meV_per_atom": 0, "magnetic_order": "none"}, "notes_on_the_results": {"notes": ["No value is given. Its phonons are real at the calculated wavevectors but come out imaginary between them, as they do in a crystal that is nearly unstable, or on a mesh that is too coarse. One such is 1.2i meV, at q = (0, 0, 0.5) in the reciprocal axes of the cell that is given, which may be a real instability or the interpolation's fault. There were 4 runs, in which the phonons' mesh, the k-points and the Fermi surface's mesh stood for supercells of the following widths. At 11, 34 and 91 Å, some phonons came out imaginary between the calculated wavevectors. At 13, 38 and 102 Å, the same happened. At 15, 30 and 120 Å, the same happened. At 17, 35 and 105 Å, the same happened. No larger mesh was tried, by our limits on a calculation's memory and time. For the linear response, the crystal was first relaxed again in r²SCAN, where its volume is 4.1% larger."]}, "run_times": {"this_property": ["r²SCAN single point (8 atoms, 40 k-points): 10 s on 4 vCPUs (AMD EPYC).", "r²SCAN relaxation, 2 runs (8 atoms): 12 s (168 k-points, 6 steps) and 23 s (360 k-points, 5 steps) on 16 vCPUs (AMD EPYC).", "r²SCAN DFPT electron–phonon coupling with its ground state, Boltzmann resistivity and Eliashberg equations, stopped early after an imaginary phonon, 4 runs (8 atoms): from 44 min (162 k-points, 6-point q-mesh) to 2.6 h (144 k-points, 18-point q-mesh) on 60 vCPUs (Intel Xeon), summing to 5.7 h.", "Together these used 344 vCPU-hours."]}}